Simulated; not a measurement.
{"material": "amorphous SiO₂/largely crystalline HfO₂ with an oxide layer of Gd", "family": "dipole layers between amorphous silica and largely crystalline hafnia", "design": {"dopant": "Gd", "codopant": null, "share": 50}, "added_cations_1e14_per_cm2": {"Gd": 7.26}, "method": "Learned potentials made this structure. NEP89 quenched the two films, and PET-MAD relaxed them, and then, with every mass set to 25 u, melted the middle of the stack at 5000 K, held it at 3200 K for 4.5 ps, cooled it to 1400 K in 9 ps and then to 100 K, and relaxed it. r²SCAN in VASP at 420 eV (PAW, Γ point, dipole correction) then relaxed it for up to 12 steps, towards 0.12 eV/Å. Atoms tagged 0 stayed where the potentials put them, and those tagged 2 moved as one body. A threshold shift is the vacuum step of a blank, which is the same stack with a layer of HfO₂, less this stack's. The learned potential is poor for open 4f shells, so it melted Y in place of Gd, and only the DFT relaxation tells the two apart. There Gd is trivalent, with its 4f electrons held in the core, so their levels are left out of the gap. Our DFT code has no PAW file of Eu, Gd or Yb with 4f in the core, so VASP calculated these cells. The undoped ones are our DFT code's.", "check_against_measurements": "This method missed its check: for six elements, differences between mean shifts were 0.32 V off, where 0.25 was allowed and predicting no change gives 0.44. That supports a large change's direction, and not its size. The other quantities are unchecked. Measured with Gd alone, in other stacks: about −0.35 V from a cap of unknown dose, though +0.11 V without the gate's silicon overlayer (Caraveo-Frescas et al., Applied Physics Letters, 2012).", "limits": "There is no silicon channel, gate metal or fixed charge, and the layer was put at the interface by hand. The potentials have no explicit long-range electrostatics. PET-MAD's energies favour large dipoles more than r²SCAN's do, so it probably exaggerates differences between layers. The slab's free faces can set its gap. The melt's height is fixed by an assumed volume for each oxide, which the added thickness mostly repeats.", "note": "This is one small glass. Its step scatters from glass to glass by 0.6 to 1.2 V, depending on the layer, so only the mean of many is a prediction. A state's shares are of its weight inside VASP's PAW spheres, and another division would give other shares.", "zero_of_the_shifts": "The blank only adds HfO₂ to HfO₂, which should shift nothing, yet its vacuum step lies 0.26 ± 0.05 V from that of the stack with no layer, for an unknown cause. So the zero of these shifts is unsure by about that much, and those from the blank were mostly more negative than the measured ones.", "threshold_shift_of_all_cells_V": {"mean": -0.396, "standard_error": 0.07, "cells": 127, "mean_from_the_stack_with_no_layer": -0.132}, "r2SCAN": {"vacuum_step_hafnia_less_silica_eV": -1.048, "slab_gap_eV": 4.074, "highest_filled_state_shares": {"Si": 0.0, "O": 0.95, "Hf": 0.05, "Gd": 0.0}, "lowest_empty_state_shares": {"Si": 0.04, "O": 0.2, "Hf": 0.12, "Gd": 0.64}, "threshold_shift_V": -1.354, "largest_force_left_eV_per_angstrom": 0.062, "dopants": {"Gd": {"effective_coordination_number": 5.04, "oxygen_bond_angstrom": 2.268, "share_of_its_oxygens_on_Si": 0.53, "share_of_its_oxygens_on_Hf": 0.65}}, "Si_O_Si_bridges": 38, "oxygens_on_one_Si": 20, "O_O_bonds": 0}, "structure_from_the_learned_potentials": {"cell_angstrom": [10.5, 10.5, 29.0], "elements": "Si O O O O O Si Si Si O O Si O O O O Si O Si O O Si Si O O O Si O O Si O O Si Si O Si O Si O O Si Si Si O O O O O Si O O O O O O O O O Si O O O Si O Si O Si O O O Si O Hf Hf Hf O O O O O O O O O O O O Hf Hf Hf O O Hf Hf Hf O Hf Hf O Hf Hf O O O O O Hf O O O Hf Hf O Hf O O O Hf O Hf O O O O O O O O Hf O O O O O O Hf Hf Hf O Hf O O O O Gd O O O O O O O Gd O Gd O Gd O Gd Gd Gd O O Gd", "tags": "11100010111010010101100000010100011110001100100101010010101101101001010122221122211221111112112221212121112211112111221221111222221221212221112211111111111111111111", "positions_angstrom": [[9.19, 5.725, 11.229], [8.935, 5.182, 9.761], [4.987, 9.81, 10.082], [1.648, 9.165, 5.542], [3.771, 7.743, 5.164], [7.476, 1.032, 5.805], [3.087, 2.262, 12.138], [8.667, 5.42, 8.218], [1.592, 2.616, 16.165], [2.898, 8.911, 11.556], [8.598, 0.169, 12.96], [5.131, 8.196, 5.951], [2.678, 8.577, 16.449], [7.151, 5.95, 8.098], [3.136, 3.356, 7.107], [9.991, 9.3, 15.208], [9.757, 3.975, 6.196], [0.147, 4.999, 11.59], [4.71, 3.02, 7.079], [4.154, 2.048, 10.954], [1.758, 4.316, 9.367], [0.182, 9.459, 6.158], [2.316, 7.725, 5.86], [6.136, 0.165, 7.827], [9.752, 8.157, 5.821], [8.655, 4.036, 7.384], [6.038, 0.501, 6.268], [0.704, 9.283, 12.591], [9.465, 2.635, 5.39], [1.583, 4.363, 10.998], [4.958, 1.707, 6.141], [1.26, 6.576, 5.441], [10.224, 6.617, 6.006], [4.407, 8.583, 10.935], [6.945, 3.168, 13.271], [5.479, 2.604, 10.179], [4.998, 0.599, 17.597], [5.891, 5.716, 7.109], [1.317, 1.88, 8.409], [0.708, 3.971, 6.913], [6.373, 10.42, 9.422], [6.542, 4.474, 12.426], [0.189, 0.71, 8.568], [9.818, 6.382, 7.577], [5.355, 8.176, 12.165], [0.458, 9.828, 7.734], [9.933, 0.17, 5.442], [6.546, 1.371, 10.24], [9.016, 1.282, 6.158], [1.704, 2.863, 11.563], [6.062, 6.858, 5.935], [10.48, 0.346, 10.089], [9.345, 1.273, 7.779], [4.539, 5.926, 8.001], [3.826, 7.478, 9.874], [2.402, 7.455, 7.47], [9.672, 7.271, 11.371], [9.585, 5.311, 5.268], [2.204, 9.807, 12.737], [6.016, 3.935, 10.94], [4.741, 8.423, 7.522], [5.501, 5.472, 13.203], [2.874, 7.833, 15.072], [5.104, 2.772, 8.624], [8.72, 9.75, 14.293], [5.697, 9.625, 5.445], [1.774, 3.389, 7.978], [2.574, 5.37, 11.812], [5.662, 4.224, 6.51], [7.931, 5.378, 12.171], [3.788, 7.325, 8.277], [7.611, 9.516, 9.827], [4.339, 4.503, 23.396], [7.839, 9.756, 23.414], [6.088, 1.839, 22.299], [7.839, 0.724, 22.022], [4.693, 2.989, 18.73], [4.238, 6.899, 14.965], [6.09, 8.462, 23.783], [4.34, 3.25, 21.811], [7.842, 8.505, 21.829], [0.663, 8.053, 18.285], [6.903, 3.774, 17.066], [6.086, 5.651, 23.829], [6.085, 0.405, 23.835], [2.925, 9.201, 14.087], [6.127, 1.464, 20.25], [3.423, 4.854, 14.251], [4.358, 7.94, 19.422], [5.15, 2.749, 16.778], [4.286, 6.06, 18.663], [4.339, 0.723, 22.014], [0.582, 6.138, 19.069], [0.729, 2.664, 19.388], [4.338, 9.758, 23.411], [0.838, 0.724, 22.015], [0.838, 4.505, 23.402], [8.61, 4.55, 17.876], [4.341, 8.503, 21.828], [6.094, 7.556, 14.003], [7.837, 4.503, 23.4], [0.866, 0.536, 18.676], [2.588, 0.408, 23.832], [7.608, 6.152, 18.317], [7.857, 0.186, 15.351], [2.627, 2.048, 20.168], [2.59, 7.093, 22.308], [9.585, 3.211, 23.775], [9.571, 1.836, 20.205], [2.396, 7.205, 20.134], [4.319, 1.057, 19.488], [1.022, 9.299, 19.705], [9.592, 8.464, 23.785], [7.912, 7.947, 19.468], [9.799, 4.305, 19.387], [3.239, 9.758, 19.486], [7.839, 5.979, 22.016], [9.588, 1.842, 22.303], [5.719, 9.188, 15.15], [9.59, 7.094, 22.31], [2.59, 5.652, 23.829], [8.24, 8.618, 17.397], [6.685, 9.614, 19.245], [9.617, 6.963, 20.187], [5.348, 8.213, 17.64], [2.59, 3.212, 23.767], [0.834, 3.251, 21.817], [9.59, 0.407, 23.836], [2.589, 1.84, 22.298], [7.838, 3.252, 21.814], [8.045, 0.935, 17.798], [9.588, 5.652, 23.829], [0.84, 5.976, 22.015], [1.858, 3.876, 15.166], [0.839, 8.502, 21.828], [6.575, 9.791, 17.024], [0.839, 9.758, 23.41], [6.089, 7.094, 22.308], [6.087, 3.21, 23.768], [7.974, 0.625, 19.739], [1.775, 4.484, 19.18], [6.1, 7.279, 20.25], [4.34, 5.976, 22.011], [2.589, 8.464, 23.782], [9.104, 7.328, 15.943], [8.07, 8.311, 13.859], [10.069, 5.764, 17.183], [3.015, 2.223, 16.881], [9.345, 9.582, 19.795], [1.231, 1.123, 15.551], [2.69, 0.823, 12.774], [5.124, 1.48, 15.194], [9.258, 9.547, 11.162], [3.765, 3.183, 13.253], [5.67, 6.052, 16.983], [1.877, 6.752, 14.306], [1.261, 7.095, 12.198], [0.334, 2.771, 17.28], [10.038, 0.342, 16.912], [6.603, 1.193, 13.703], [3.366, 0.154, 15.925], [4.487, 4.418, 15.867], [7.142, 6.519, 15.425], [3.752, 4.455, 19.944]]}, "structure_after_r2SCAN": {"cell_angstrom": [10.5, 10.5, 29.0], "elements": "Si O O O O O Si Si Si O O Si O O O O Si O Si O O Si Si O O O Si O O Si O O Si Si O Si O Si O O Si Si Si O O O O O Si O O O O O O O O O Si O O O Si O Si O Si O O O Si O Hf Hf Hf O O O O O O O O O O O O Hf Hf Hf O O Hf Hf Hf O Hf Hf O Hf Hf O O O O O Hf O O O Hf Hf O Hf O O O Hf O Hf O O O O O O O O Hf O O O O O O Hf Hf Hf O Hf O O O O Gd O O O O O O O Gd O Gd O Gd O Gd Gd Gd O O Gd", "tags": "11100010111010010101100000010100011110001100100101010010101101101001010122221122211221111112112221212121112211112111221221111222221221212221112211111111111111111111", "positions_angstrom": [[9.227, 5.642, 11.215], [8.952, 5.123, 9.742], [4.961, 9.806, 10.02], [1.648, 9.165, 5.542], [3.771, 7.743, 5.164], [7.476, 1.032, 5.805], [3.121, 2.199, 12.13], [8.667, 5.42, 8.218], [1.452, 2.585, 16.002], [2.87, 8.979, 11.453], [8.539, 0.169, 12.845], [5.131, 8.196, 5.951], [2.609, 8.456, 16.358], [7.151, 5.95, 8.098], [3.136, 3.356, 7.107], [9.903, 9.274, 15.069], [9.757, 3.975, 6.196], [0.182, 4.918, 11.558], [4.71, 3.02, 7.079], [4.219, 1.965, 10.973], [1.78, 4.303, 9.363], [0.182, 9.459, 6.158], [2.316, 7.725, 5.86], [6.136, 0.165, 7.827], [9.752, 8.157, 5.821], [8.655, 4.036, 7.384], [6.038, 0.501, 6.268], [0.685, 9.266, 12.531], [9.465, 2.635, 5.39], [1.61, 4.277, 10.994], [4.958, 1.707, 6.141], [1.26, 6.576, 5.441], [10.224, 6.617, 6.006], [4.372, 8.596, 10.884], [6.926, 3.122, 13.266], [5.512, 2.559, 10.164], [4.824, 0.492, 17.474], [5.891, 5.716, 7.109], [1.317, 1.88, 8.409], [0.708, 3.971, 6.913], [6.371, 10.375, 9.397], [6.569, 4.427, 12.403], [0.189, 0.71, 8.568], [9.818, 6.382, 7.577], [5.312, 8.164, 12.094], [0.458, 9.828, 7.734], [9.933, 0.17, 5.442], [6.573, 1.317, 10.221], [9.016, 1.282, 6.158], [1.743, 2.763, 11.506], [6.062, 6.858, 5.935], [10.471, 0.336, 10.082], [9.345, 1.273, 7.779], [4.539, 5.926, 8.001], [3.775, 7.454, 9.872], [2.402, 7.455, 7.47], [9.715, 7.189, 11.308], [9.585, 5.311, 5.268], [2.178, 9.79, 12.689], [6.06, 3.885, 10.911], [4.741, 8.423, 7.522], [5.528, 5.456, 13.108], [2.84, 7.727, 14.979], [5.104, 2.772, 8.624], [8.628, 9.707, 14.154], [5.697, 9.625, 5.445], [1.774, 3.389, 7.978], [2.613, 5.251, 11.834], [5.662, 4.224, 6.51], [7.983, 5.293, 12.162], [3.788, 7.325, 8.277], [7.576, 9.416, 9.751], [4.174, 4.377, 23.179], [7.674, 9.63, 23.197], [5.923, 1.713, 22.082], [7.674, 0.598, 21.805], [4.55, 2.87, 18.58], [4.199, 6.798, 14.841], [5.925, 8.335, 23.566], [4.174, 3.124, 21.594], [7.677, 8.379, 21.612], [0.451, 7.959, 18.073], [6.771, 3.716, 16.966], [5.921, 5.525, 23.612], [5.92, 0.279, 23.618], [2.891, 9.08, 13.984], [5.959, 1.366, 20.063], [3.33, 4.807, 14.161], [4.21, 7.85, 19.206], [5.042, 2.665, 16.66], [4.117, 6.004, 18.44], [4.174, 0.597, 21.797], [0.447, 6.043, 18.924], [0.577, 2.572, 19.23], [4.173, 9.632, 23.194], [0.673, 0.598, 21.798], [0.673, 4.379, 23.184], [8.53, 4.446, 17.71], [4.176, 8.377, 21.61], [6.091, 7.478, 13.887], [7.672, 4.377, 23.182], [0.728, 0.444, 18.492], [2.423, 0.281, 23.615], [7.573, 6.09, 18.126], [7.737, 0.113, 15.205], [2.45, 1.938, 19.976], [2.425, 6.967, 22.091], [9.42, 3.085, 23.557], [9.408, 1.735, 19.993], [2.21, 7.067, 19.927], [4.145, 0.952, 19.337], [0.809, 9.197, 19.504], [9.426, 8.338, 23.568], [7.755, 7.871, 19.291], [9.649, 4.236, 19.255], [3.077, 9.648, 19.301], [7.674, 5.853, 21.799], [9.423, 1.716, 22.086], [5.654, 9.075, 15.018], [9.425, 6.968, 22.092], [2.425, 5.526, 23.612], [8.094, 8.599, 17.253], [6.54, 9.529, 19.106], [9.471, 6.899, 19.998], [5.253, 8.142, 17.492], [2.425, 3.086, 23.55], [0.669, 3.125, 21.6], [9.424, 0.281, 23.619], [2.424, 1.714, 22.08], [7.673, 3.126, 21.597], [7.805, 0.898, 17.632], [9.423, 5.526, 23.612], [0.675, 5.85, 21.798], [1.737, 3.847, 15.006], [0.674, 8.376, 21.61], [6.429, 9.735, 16.864], [0.673, 9.632, 23.193], [5.924, 6.968, 22.09], [5.922, 3.083, 23.551], [7.791, 0.548, 19.566], [1.603, 4.367, 18.97], [5.943, 7.158, 20.038], [4.175, 5.85, 21.793], [2.424, 8.338, 23.564], [9.11, 7.28, 15.888], [8.008, 8.284, 13.643], [10.02, 5.618, 17.048], [2.874, 2.2, 16.73], [9.189, 9.518, 19.601], [1.091, 1.103, 15.371], [2.734, 0.779, 12.817], [5.059, 1.356, 15.123], [9.232, 9.47, 11.117], [3.79, 3.132, 13.228], [5.617, 5.95, 16.825], [1.832, 6.66, 14.208], [1.327, 7.078, 12.071], [0.172, 2.718, 17.113], [9.839, 0.327, 16.755], [6.462, 1.116, 13.526], [3.199, 0.094, 15.825], [4.39, 4.317, 15.744], [7.147, 6.473, 15.278], [3.591, 4.386, 19.741]]}, "run_times": ["melt and quench of 2 cells with the learned potential PET-MAD, 64 runs (164 atoms): 2,354 to 4,982 s each on 4 vCPUs (AMD EPYC, Intel Xeon).", "r²SCAN relaxation in VASP, 128 runs (164 atoms): 1,077 to 14,718 s each on 16 vCPUs (AMD EPYC, Intel Xeon).", "HSE06 single point in VASP, 4 runs (164 atoms): 1,086 to 1,858 s each on 16 vCPUs (AMD EPYC)."]}